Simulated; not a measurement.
{"what": "the Si 2p and O 1s XPS lines at a defect", "defect": "a dangling bond on Si, backed by three Si (a centre of the Pb family)", "place": "1.0 Å into the Si from interface 2, Si(110) under nitrided SiO₂", "stack": "nitrided SiO₂ on Si(110)", "series": ["XPS lines: the dangling bonds of one stack, in a stack of nitrided SiO₂ on Si(110)", "XPS lines: the dangling bond left at site 122 in a stack of nitrided SiO₂ on Si(110), and in stacks of the same bonding, by the channel's share of Ge"], "model": "The clean cell has 235 atoms and is 10.9 × 11.5 Å in the plane. It repeats 19 Å of Si and 13 Å of amorphous SiO₂, with no vacuum. In the plane the Si has r²SCAN's lattice constant (a = 5.444 Å). The film is one small, fully bonded network of about 2.3 g/cm³, which stands in for the glass. It has five N atoms near interface 1 and three near interface 2, but its band edges and permittivity are taken as the pure oxide's. The channel's atoms with one, two and three bonds to O or N number 11, 0 and 0 at interface 1, and 10, 0 and 1 at interface 2. The cell is one of 48 networks that were annealed by switching bonds under a model of springs, with four H atoms on chosen sorts of site. The learned potential PET-MAD relaxed the lowest, and r²SCAN chose among eight for a low energy, a clean gap, a small field in the channel and a usual density. The cell was aged until 47 anneals and pushes with PET-MAD proposed nothing that r²SCAN put 0.01 eV lower. r²SCAN then relaxed its atoms and its period. A real interface has many local structures, and this is only one.", "method": "XPS binding energies by ΔSCF in VASP 6.6.1, with plane waves to 420 eV and PAW potentials, in the screened hybrid HSE06, the meta-GGA r²SCAN and the GGA PBEsol, each self-consistent. A binding energy is the total energy with one core electron taken from one atom, less the ground state's, with the atoms held. The valence electrons relax about the hole. The hole is spherical and has no spin, and the other core electrons are frozen, so there are no multiplets, spin–orbit splittings, satellites or widths. The structures were relaxed beforehand in our DFT code's HSE06. The runs have the one k-point (¼, ¼, ¼). The electron leaves the cell, and the hole's periodic images are removed by this study's own solution of Komsa and Pasquarello's model, with the layers' calculated optical permittivities. That leaves a lone hole at its nearest interface, with the thick layer on each side going on for ever, and with any layer of under 8.5 Å between them as it is. No layer has free carriers. The defect has the lowest form that a search found near its site, from starts that were built by rule or proposed by learned potentials. It's named as it was built, and its bonds show what it became. Only a few of the added and near atoms have a hole. Most near ones were picked for a bond to an added atom or for the largest change of their potential in our DFT code, so they aren't typical. Each charge has the spin that a search for lower electronic states found in our DFT code, and keeps it with the hole. Of the charges that stayed at the defect, those given are up to three that HSE06 has lowest as the Fermi level crosses the gap of Si, with the one at its top, and the neutral one of a bare O vacancy. None under −4 was tried, and those over +4 only for some impurities and added protons. The defect's own images are removed by that model too, with static permittivities, and its cell is lined up with the clean stack at the far atoms. The PAW files are H, N, O and Si_GW. VASP's warning from BRMIX comes once, as a charged cell's run starts from neutral atoms' densities, and is harmless there. Where mixing didn't settle, a run went on by direct minimisation, and any error from FEXCP is that first try's.", "known_errors": "Against measurements, this study's HSE06 values (r²SCAN's at metals) were off on average by 0.32 eV (28.4%) in 55 shifts of atoms at interfaces or defects (with the right sign in 50 of the 51 of 0.3 eV or more), 0.33 eV (12.1%) in 16 shifts between layers (with the right sign in 16 of the 16 of 0.3 eV or more) and 0.42 eV (42% of a typical shift of 1 eV) in 38 lines counted from another element's or from a metal's Fermi level. Our marks are 25% with nine right signs in ten for each of the first two groups, and 0.5 eV for the third. By those, the first misses. Without GeO₂'s values, whose miss led us to change Ge's PAW file, the first group was 0.29 eV (26.6%) off, and the first misses. 49 more measured values have no calculated one. A measured peak's assignment to a bonding is itself often inferred, and some were measured on another shell, as Ga's and Ge's 3d. Of the shifts in the first two groups, Si's 36 were 0.20 eV (10.8%) off; O's 12 were 0.50 eV (32.1%) off. As a test of the frozen core, HSE06's shifts between gas molecules were set against all-electron ΔSCF in PySCF: Si 2p was, on average over 5 shifts, 0.26 eV (12%) too large; O 1s was, on average over 15 shifts, 0.02 eV (1%) off. In r²SCAN, a cell of twice the area moved six shifts in three clean stacks by up to 0.04 eV (4% of a shift of 1 eV), and a 4 × 4 mesh of k-points by up to 0.01. A shift between two layers includes this model's interface dipole. Its error can only be judged from the band offsets, which have the functional's own error too. Over this study's defects the size checks average 0.02, 0.03 and 0.07 eV at charges 0, ±1 and ±2 (about 9, 3 and 6% of the initial-state changes), though far-reaching forms have none. At ±3 and ±4, where few have one, the correction for the defect's images averages 0.4 eV (25%). No higher charge has one, so those are the least sure. ", "notes": ["An unpaired electron splits the lines of the atoms that it lies on, and the values are of the mean.", "No value is given where it wasn't run, as r²SCAN's hole had drawn electrons into an empty level. That is so in HSE06 for Si12 in charge +1 and Si12 in charge 0.", "No value is given where the hole pulls an empty level under the filled ones, and draws electrons into it, which sudden photoemission need not do. That is so in r²SCAN and PBEsol for Si12 in charge +1, O233 in charge +1 and Si12 in charge 0."], "conventions": "A shift is positive where the binding energy is higher, and counts from a layer's mean line in the clean stack: Si 2p from that of the Si and O 1s from that of the amorphous SiO₂. A mean line is that of the layer's regular inner atoms, with their mean initial state and the mean screening of up to three of them. A shift's initial-state part is that of the core's Kohn–Sham level in the ground state, and its final-state part is the rest, which comes from how the hole is screened. Each binding energy is calculated as a difference from the same line in a gas, and put on an absolute scale by the measured Si 2p at 107.3 eV in SiH₄ (as given in Ozaki, arXiv:1607.05544, 2016) and O 1s at 539.9 eV in H₂O (as given in Huang, J. Chem. Theory Comput., 20, 7990, 2024). A shift uses no measured value. The valence edge of Si is its bulk's, at the layer's middle in the clean stack, in each functional's own bands, and a crystal's includes spin–orbit coupling. Its distance from this cell's last filled level is our DFT code's, with r²SCAN's for PBEsol. A measurement from the Fermi level is higher by that level's height over the edge. An IAO charge is an atom's charge in our DFT code's intrinsic atomic orbitals, in HSE06, without the hole. Atoms keep their numbers in the clean stack. A depth counts from the plane that divides two layers, which an interface's own atoms can lie on either side of. Both interfaces are Si(110) under nitrided SiO₂. Added atoms follow the last. A change is an atom's binding energy with the defect, less its own in the clean stack. Places in Å count from the defect's centre, with z across the layers. A size check is what a cell of twice the area, relaxed again, would add to a line's initial-state part, going by the potential at that atom in our DFT code's HSE06. The values don't include it.", "mean_lines_of_the_clean_stack": [{"line": "Si 2p", "layer": "Si", "inner_atoms": 72, "of_which_a_hole_counts_in_the_mean": 1, "shift_eV": "the zero", "Si 2p binding energy from the valence edge of Si, eV": {"HSE06": 99.13, "r²SCAN": 99.26, "PBEsol": 99.58}, "standard_deviation_of_their_initial_state_shifts_in_PBEsol_eV": 0.04, "slope_of_the_layer's_initial_state_shifts_along_z_in_PBEsol_eV_per_nm": -0.01, "part of the line that is screening by the other layers, in the continuum model, eV": 0.03}, {"line": "Si 2p", "layer": "amorphous SiO₂", "inner_atoms": 16, "of_which_a_hole_counts_in_the_mean": 3, "shift_eV": {"HSE06": 3.9, "r²SCAN": 4.03, "PBEsol": 3.66}, "Si 2p binding energy from the valence edge of Si, eV": {"HSE06": 103.03, "r²SCAN": 103.29, "PBEsol": 103.23}, "standard_deviation_of_their_initial_state_shifts_in_PBEsol_eV": 0.15, "slope_of_the_layer's_initial_state_shifts_along_z_in_PBEsol_eV_per_nm": 0.06, "part of the line that is screening by the other layers, in the continuum model, eV": -0.21}, {"line": "O 1s", "layer": "amorphous SiO₂", "inner_atoms": 34, "of_which_a_hole_counts_in_the_mean": 3, "shift_eV": "the zero", "O 1s binding energy from the valence edge of Si, eV": {"HSE06": 531.99, "r²SCAN": 532.32, "PBEsol": 532.49}, "standard_deviation_of_their_initial_state_shifts_in_PBEsol_eV": 0.14, "slope_of_the_layer's_initial_state_shifts_along_z_in_PBEsol_eV_per_nm": 0.06, "part of the line that is screening by the other layers, in the continuum model, eV": -0.21}], "the_same_atoms_in_the_clean_stack": [{"atom": "Si12", "place": "0.9 Å into the Si from interface 2", "bonds_angstrom": {"H122": 1.49, "Si11": 2.344, "Si10": 2.359, "Si20": 2.36}, "iao_charge": 0.03, "Si 2p shift, eV": {"HSE06": 0.05, "r²SCAN": 0.07, "PBEsol": 0.02}, "parts_of_PBEsol's_shift_eV": {"initial_state": -0.29, "final_state": 0.31}}, {"atom": "O233", "place": "0.5 Å into the amorphous SiO₂ from interface 2", "bonds_angstrom": {"Si158": 1.616, "Si10": 1.664}, "bond_angles_degrees": [145], "iao_charge": -0.89, "O 1s shift, eV": {"HSE06": -0.66, "r²SCAN": -0.67, "PBEsol": -0.71}, "parts_of_PBEsol's_shift_eV": {"initial_state": 0.27, "final_state": -0.98}}], "with_the_defect": [{"charge": "+1", "net_spin_moment_mu_B": 0, "Fermi levels at which our DFT code's HSE06 has it lowest of the charges that stayed at the defect, in eV over the valence edge of Si where that layer comes nearest, in a gap of 1.13 eV": [0.0, 0.07], "place": "1.3 Å into the Si from interface 2", "atoms_with_a_hole": [{"atom": "Si12", "which": "0.0 Å from the defect's centre", "place": "1.3 Å into the Si from interface 2", "bonds_angstrom": {"Si20": 2.315, "Si11": 2.316, "Si10": 2.326}, "bond_angles_degrees": [113, 117, 123], "iao_charge": 0.13, "size_check_eV": 0.05}, {"atom": "O233", "which": "3.4 Å from the defect's centre", "place": "0.5 Å into the amorphous SiO₂ from interface 2", "bonds_angstrom": {"Si158": 1.627, "Si10": 1.642}, "bond_angles_degrees": [144], "iao_charge": -0.88, "O 1s shift, eV": {"HSE06": -0.18}, "change_eV": {"HSE06": 0.48}, "size_check_eV": 0.01}], "near_atoms_angstrom": {"Si12": [0.0, 0.0, 0.0], "Si20": [-1.65, 0.05, 1.62], "Si11": [1.09, 2.03, -0.25], "Si10": [1.04, -2.04, -0.4], "O208": [2.1, 1.87, -1.52], "Si21": [2.41, -1.71, 1.52], "O233": [1.87, -2.25, -1.81], "Si28": [-0.29, 0.11, 3.55], "Si22": [2.48, 2.03, 1.65], "Si18": [-3.1, -1.79, 1.43], "Si2": [-0.44, -3.83, -0.14], "Si6": [-0.4, 3.86, -0.37], "Si19": [-2.96, 2.02, 1.61], "O187": [-3.03, 1.97, -1.72], "Si33": [1.05, -1.79, 3.47], "Si17": [3.88, 0.15, 1.29], "Si36": [1.06, 2.03, 3.51]}, "PBEsol's initial-state changes of the near atoms' lines, with no hole, eV": {"Si12 2p": 1.11, "Si20 2p": 0.47, "Si11 2p": 0.5, "Si10 2p": 0.62, "O208 1s": 0.39, "Si21 2p": 0.54, "O233 1s": 0.46, "Si28 2p": 0.39, "Si22 2p": 0.39, "Si18 2p": 0.3, "Si2 2p": 0.39, "Si6 2p": 0.39, "Si19 2p": 0.33, "O187 1s": 0.3, "Si33 2p": 0.31, "Si17 2p": 0.29, "Si36 2p": 0.3}}, {"charge": "0", "net_spin_moment_mu_B": 1, "hirshfeld_spins_in_dft's_HSE06": {"Si12": 0.56}, "Fermi levels at which our DFT code's HSE06 has it lowest of the charges that stayed at the defect, in eV over the valence edge of Si where that layer comes nearest, in a gap of 1.13 eV": [0.08, 0.92], "place": "1.0 Å into the Si from interface 2", "atoms_with_a_hole": [{"atom": "Si12", "which": "0.0 Å from the defect's centre", "place": "1.0 Å into the Si from interface 2", "bonds_angstrom": {"Si11": 2.325, "Si20": 2.337, "Si10": 2.35}, "bond_angles_degrees": [107, 111, 115], "iao_charge": -0.08, "size_check_eV": 0.01}, {"atom": "O233", "which": "3.4 Å from the defect's centre", "place": "0.5 Å into the amorphous SiO₂ from interface 2", "bonds_angstrom": {"Si158": 1.616, "Si10": 1.661}, "bond_angles_degrees": [145], "iao_charge": -0.89, "O 1s shift, eV": {"HSE06": -0.65, "r²SCAN": -0.67, "PBEsol": -0.72}, "parts_of_PBEsol's_shift_eV": {"initial_state": 0.28, "final_state": -1.0}, "change_eV": {"HSE06": 0.01, "r²SCAN": 0.0, "PBEsol": -0.01}, "parts_of_PBEsol's_change_eV": {"initial_state": 0.01, "final_state": -0.02}, "size_check_eV": 0.0}], "near_atoms_angstrom": {"Si12": [0.0, 0.0, 0.0], "Si11": [1.26, 1.95, 0.06], "Si20": [-1.41, 0.04, 1.86], "Si10": [1.24, -1.99, -0.06], "O208": [2.3, 1.86, -1.21], "O233": [2.07, -2.27, -1.48], "Si21": [2.64, -1.78, 1.82], "O187": [-2.86, 1.96, -1.42], "Si28": [-0.1, 0.08, 3.81], "Si18": [-2.88, -1.79, 1.74], "Si2": [-0.21, -3.81, 0.18], "Si6": [-0.17, 3.83, -0.06], "Si22": [2.67, 2.0, 1.92], "Si19": [-2.75, 1.97, 1.91], "O224": [-1.11, -3.73, -1.18], "O194": [-1.0, 3.78, -1.49], "Si146": [-1.98, 2.9, -2.42]}, "PBEsol's initial-state changes of the near atoms' lines, with no hole, eV": {"Si12 2p": 0.12, "Si11 2p": 0.0, "Si20 2p": 0.0, "Si10 2p": 0.06, "O208 1s": -0.01, "O233 1s": 0.01, "Si21 2p": 0.05, "O187 1s": 0.01, "Si28 2p": 0.0, "Si18 2p": -0.01, "Si2 2p": 0.0, "Si6 2p": 0.0, "Si22 2p": 0.0, "Si19 2p": -0.01, "O224 1s": -0.01, "O194 1s": -0.01, "Si146 2p": -0.01}}, {"charge": "−1", "net_spin_moment_mu_B": 0, "Fermi levels at which our DFT code's HSE06 has it lowest of the charges that stayed at the defect, in eV over the valence edge of Si where that layer comes nearest, in a gap of 1.13 eV": [0.92, 1.13], "place": "0.6 Å into the Si from interface 2", "atoms_with_a_hole": [{"atom": "Si12", "which": "0.0 Å from the defect's centre", "place": "0.6 Å into the Si from interface 2", "bonds_angstrom": {"Si11": 2.345, "Si20": 2.367, "Si10": 2.374}, "bond_angles_degrees": [97, 101, 104], "iao_charge": -0.33, "Si 2p shift, eV": {"HSE06": -1.52, "r²SCAN": -1.47, "PBEsol": -1.29}, "parts_of_PBEsol's_shift_eV": {"initial_state": -1.33, "final_state": 0.04}, "change_eV": {"HSE06": -1.56, "r²SCAN": -1.54, "PBEsol": -1.31}, "parts_of_PBEsol's_change_eV": {"initial_state": -1.03, "final_state": -0.28}, "size_check_eV": 0.01}, {"atom": "O233", "which": "3.4 Å from the defect's centre", "place": "0.5 Å into the amorphous SiO₂ from interface 2", "bonds_angstrom": {"Si158": 1.607, "Si10": 1.682}, "bond_angles_degrees": [148], "iao_charge": -0.9, "O 1s shift, eV": {"HSE06": -1.25, "r²SCAN": -1.23, "PBEsol": -1.19}, "parts_of_PBEsol's_shift_eV": {"initial_state": -0.21, "final_state": -0.98}, "change_eV": {"HSE06": -0.59, "r²SCAN": -0.56, "PBEsol": -0.48}, "parts_of_PBEsol's_change_eV": {"initial_state": -0.48, "final_state": 0.0}, "size_check_eV": 0.01}], "near_atoms_angstrom": {"Si12": [0.0, 0.0, 0.0], "Si11": [1.42, 1.82, 0.41], "Si20": [-1.09, 0.04, 2.1], "Si10": [1.41, -1.89, 0.28], "O208": [2.52, 1.82, -0.84], "O233": [2.28, -2.25, -1.12], "O187": [-2.69, 1.99, -1.09], "Si18": [-2.61, -1.76, 2.1], "Si6": [0.08, 3.78, 0.31], "Si2": [0.03, -3.77, 0.53], "Si19": [-2.48, 1.93, 2.26], "O224": [-0.89, -3.76, -0.82], "Si146": [-1.76, 2.89, -2.06], "Si21": [2.84, -1.79, 2.14], "O194": [-0.78, 3.75, -1.13], "O173": [-0.97, 2.12, -3.27], "Si28": [0.12, 0.07, 4.11]}, "PBEsol's initial-state changes of the near atoms' lines, with no hole, eV": {"Si12 2p": -1.03, "Si11 2p": -0.53, "Si20 2p": -0.47, "Si10 2p": -0.51, "O208 1s": -0.46, "O233 1s": -0.48, "O187 1s": -0.36, "Si18 2p": -0.35, "Si6 2p": -0.4, "Si2 2p": -0.37, "Si19 2p": -0.34, "O224 1s": -0.33, "Si146 2p": -0.31, "Si21 2p": -0.37, "O194 1s": -0.34, "O173 1s": -0.33, "Si28 2p": -0.41}}], "agreement_of_the_functionals_on_the_changes": {"margin": 0.1, "all methods": {"on_each_atom's_sign": {"agree": 2, "disagree": 0, "too_close_to_tell": 1}, "on_each_pair's_order": {"agree": 3, "disagree": 0}}, "r²SCAN against HSE06": {"on_each_atom's_sign": {"agree": 2, "disagree": 0, "too_close_to_tell": 1}, "on_each_pair's_order": {"agree": 3, "disagree": 0}, "mean_difference": 0.0133, "mean_absolute_difference_as_percent_of_the_mean_size": 2.8, "mean_absolute_difference_in_changes_between_atoms_as_percent_of_their_mean_size": 2.5}, "PBEsol against HSE06": {"on_each_atom's_sign": {"agree": 2, "disagree": 0, "too_close_to_tell": 1}, "on_each_pair's_order": {"agree": 3, "disagree": 0}, "mean_difference": 0.113, "mean_absolute_difference_as_percent_of_the_mean_size": 17.6, "mean_absolute_difference_in_changes_between_atoms_as_percent_of_their_mean_size": 17.2}}, "median minutes for one hole on 32 CPUs, with each functional starting from the last one's orbitals": {"PBEsol": 3.0, "r²SCAN": 4.2, "HSE06": 16.1}, "run_times": ["single points of the ground state in VASP, in PBEsol, then r²SCAN, then HSE06, 4 runs (234 to 235 atoms): 1,389 to 3,073 s each on 32 vCPUs (AMD EPYC, Intel Xeon).", "single points with a core hole in VASP, in PBEsol, then r²SCAN, then HSE06, 13 runs (234 to 235 atoms): 1,020 to 3,223 s each on 32 vCPUs (AMD EPYC, Intel Xeon).", "single points with a core hole in VASP, in PBEsol, then r²SCAN, 2 runs (234 atoms): 701 to 871 s each on 32 vCPUs (AMD EPYC, Intel Xeon)."]}